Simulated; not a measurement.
{"formula": "Mg8NiCu2", "space_group": "C2/m", "property": "relaxed structure and formation energy", "method": {"name": "r²SCAN", "program": "dft", "known_error": "On alloys and other crystals with few anions or none in our tests, it missed measured formation enthalpies by 0.05 eV per atom and volumes by 1.5% on average. Its competing phases and elements may have used any of our builds. Put on one zero, their energies agreed within 0.13 meV per atom in nine of ten, but about one magnetic run in fifty ended in another state."}, "notes": ["A learned potential took the relaxation's first steps, and DFT finished it. No distortion of lower symmetry was looked for, except any that an order of spins or orbitals brings, so the crystal may be unstable against one.", "The hull is built from a list of measured and predicted phases of these elements, in the same method. Most of those were relaxed by a learned potential and then loosely by DFT, which in a few left the potential's cell as it was.", "In our tests the cohesive energies of 22 transition metals missed by 0.4 eV per atom on average, and a compound carries its elements' errors in proportion.", "The states at the Fermi level are averaged over about 0.1 eV.", "A label such as Mg1 counts that element's sites, in the structure's order.", "The formation energy is relative to hcp Mg, ferromagnetic fcc Ni and fcc Cu.", "Our list of phases has no other structure of this formula, so none was compared."], "values": {"formation_energy_eV_per_atom": -0.02, "energy_above_hull_meV_per_atom": 68, "cohesive_energy_eV_per_atom": 2.4, "band_gap_eV": 0.0, "states_at_fermi_level_per_eV_per_atom": 0.36, "unenhanced_sommerfeld_coefficient_mJ_per_K2_per_mol_of_atoms": 0.85, "density_g_per_cm3": 3.16, "volume_Å3_per_atom": 18.15, "magnetic_order": "none", "dimensions_of_bonding": 3, "is_polar": false, "nearest_neighbours_Å": {"Mg–Ni": 2.62, "Mg–Cu": 2.65}, "neighbours": {"Mg1": "1 Ni at 2.63 Å, 2 Cu at 2.75 Å and 7 Mg (6 at 2.93 to 3.01 and 1 at 3.39 Å)", "Mg2": "1 Ni at 2.62 Å, 3 Cu (1 at 2.65 and 2 at 2.86 Å) and 6 Mg (2 at 2.97, 2 at 2.99 and 2 at 3.02 Å)", "Mg3": "3 Cu (1 at 2.66 and 2 at 2.92 Å) and 8 Mg at 2.97 to 3.16 Å", "Mg4": "1 Cu at 2.68 Å, 2 Ni at 2.74 Å and 8 Mg at 2.93 to 3.41 Å [1 more Cu at 3.36 Å]", "Ni": "8 Mg (2 at 2.62, 2 at 2.63 and 4 at 2.74 Å) [distorted cube]", "Cu": "9 Mg at 2.65 to 2.92 Å"}, "lowest_mixture_of_other_formulas": [{"formula": "Mg4NiCu", "space_group": "P6_222", "share_of_atoms": 0.545, "formation_energy_eV_per_atom": -0.113, "structure_is_from": "the Materials Project"}, {"formula": "Mg2Cu", "space_group": "Fddd", "share_of_atoms": 0.273, "formation_energy_eV_per_atom": -0.095, "structure_is_from": "the Materials Project"}, {"formula": "Mg", "share_of_atoms": 0.182}], "energy_above_that_mixture_meV_per_atom": 68}, "structure": {"cell": {"a": 14.966, "b": 4.517, "c": 6.374, "beta": 112.06}, "sites": [["Mg", "4i", 0.1005, 0, 0.4378], ["Mg", "4i", 0.1637, 0, 0.9386], ["Mg", "4i", 0.3111, 0, 0.73], ["Mg", "4i", 0.4767, 0, 0.2168], ["Ni", "2a", 0, 0, 0], ["Cu", "4i", 0.3186, 0, 0.3195]], "relaxed_in": "r²SCAN", "before_relaxation": {"source": "a calculated one from the Alexandria database", "space_group": "C2/m", "cell": {"a": 15.053, "b": 4.516, "c": 6.476, "beta": 112.06}, "sites": [["Mg", "4i", 0.0996, 0, 0.4384], ["Mg", "4i", 0.1645, 0, 0.9383], ["Mg", "4i", 0.3116, 0, 0.7296], ["Mg", "4i", 0.4762, 0, 0.2154], ["Ni", "2a", 0, 0, 0], ["Cu", "4i", 0.318, 0, 0.3206]]}}, "notes_on_the_results": {"notes": ["No lower state came from starting with parallel or opposed spins."]}, "run_times": {"relaxation_and_ground_state": ["The learned potential PET-OMat, first guess at the structure, which DFT may not use (11 atoms): 12 s on 4 vCPUs (AMD EPYC).", "r²SCAN single point, 5 runs (11 atoms): from 8 s (192 k-points, light settings) to 15 s (160 k-points, light settings) on 4 vCPUs (AMD EPYC), summing to 59 s.", "r²SCAN single point, 7 runs: from 8 s (11 atoms, 160 k-points, spin-polarised, light settings) to 38 s (22 atoms, 120 k-points, spin-polarised, light settings) on 16 vCPUs (AMD EPYC), summing to 2.1 min.", "r²SCAN relaxation, 2 runs (11 atoms): 14 s (192 k-points, 5 steps) and 17 s (480 k-points, 4 steps) on 16 vCPUs (AMD EPYC).", "r²SCAN single point with band energies (11 atoms, 243 k-points, bands at 338 k-points): 14 s on 16 vCPUs (AMD EPYC).", "Together these used 50 vCPU-minutes."]}}